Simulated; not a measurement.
{"formula": "Sc4PbC2Bi", "space_group": "P-6m2", "property": "optical response and colour of a metal", "method": {"name": "r²SCAN", "program": "dft", "known_error": "In our tests on 21 metals, its reflectance near 633 nm missed the measured one by 4 percentage points in the median, but by 19 to 28 in copper, TiN and AuAl₂, and in an earlier test by 38 in VN."}, "notes": ["The spectrum is that of independent particles, without local fields or spin–orbit coupling. The free electrons' damping isn't calculated, but taken as 0.1 eV. The transitions between bands are smeared by 0.1 eV, and their lifetimes, which would smooth peaks and dips, are left out.", "The lowest plasmon is taken as the first energy at which ε₁ rises through zero with an ε₂ under 2, or under 5 if that zero is sharp. The strongest peak of energy loss can lie far higher. Over 8 eV ε₁ often grazes zero, so the plasmon can be many eV wide, and another zero could have counted. Its energy hasn't been tested against measurement."], "structure": {"cell": {"a": 3.426, "c": 14.798}, "sites": [["Sc", "2g", 0, 0, 0.3312], ["Sc", "2h", "1/3", "2/3", 0.1708], ["Pb", "1a", 0, 0, 0], ["C", "2i", "2/3", "1/3", 0.2526], ["Bi", "1d", "1/3", "2/3", 0.5]], "relaxed_in": "r²SCAN", "starting_structure": "a calculated one from the Open Quantum Materials Database"}, "values": {"unscreened_plasma_energy_of_free_electrons_eV": 4.39, "least_unscreened_plasma_energy_over_polarisations_eV": 0.89, "polarisation_of_plasmon_and_onset": "across c", "lowest_plasmon_eV": 13.82, "interband_onset_eV": null, "reflectance_percent": {"450 nm": 45, "550 nm": 53, "633 nm": 54, "650 nm": 53}, "permittivity_at_633_nm": {"ε1": 0.88, "ε2": 18}, "interband_ε2": {"0.5 eV": 8.4, "0.75 eV": 31, "1 eV": 33, "1.25 eV": 18, "1.5 eV": 12, "2 eV": 17, "3 eV": 10, "5 eV": 8.3}, "colour_CIELAB": {"L*": 77, "a*": 1, "b*": 8, "C*": 8}, "sunlight_absorbed_by_an_opaque_piece_percent": 46, "daylight_through_a_10_nm_film_percent": 29, "width_of_hyperbolic_range_eV": 0.31, "absorption_of_a_small_sphere_in_water_um2_per_um3": {"400 to 700 nm": 17, "700 to 1350 nm": 5.4}, "mean_interband_ε2_from_800_to_2500_nm": 23}, "ground_state": {"method": "r²SCAN", "program": "dft", "energy_above_hull_meV_per_atom": 0, "magnetic_order": "none"}, "notes_on_the_results": {"notes": ["A reflectance is a flat surface's at normal incidence, and the colour is that of its mirror reflection in daylight. They and ε are means over polarisations. The film is free-standing, and the sunlight is AM1.5G. The sphere is far smaller than the wavelength, and a value for a range is a mean over photon energy.", "The crystal is so anisotropic that the film is calculated from the whole tensor of ε, and not from its mean. The film's value is the daylight that passes through flat grains which are much wider than the wavelength, averaged over all their orientations, for unpolarised light that falls face on. A single crystal 10 nm thick would pass 27 to 31%, depending on its orientation. A film whose grains are far smaller than its thickness would pass 30%, by Bruggeman's effective medium. We haven't tested either model of the grains against a measured film, and grains of a size between them can give a value outside both.", "The free electrons' plasma energy is 4.39 eV (5.3 across c and 0.9 along c). The plasmon is given for light polarised across c, where the crystal conducts best. That polarisation's ε₁ first rises through zero at 0.67 eV, but with an ε₂ of 26 that is too damped to count as a plasmon. The lowest zero that is sharp, or has little loss, is the plasmon at 13.82 eV.", "Up to 8 eV, the mean ε₂ of the transitions between bands has local peaks of 48 at 0.9 eV, 18 at 1.9 eV and 14 at 4.1 eV. For light polarised across c, the ε₂ of the transitions between bands is already over 1 at 0.3 eV, the lowest energy that is looked at, so no onset is given. A clear window, in which it stays under 1 just above the plasmon, is looked for only where the plasmon lies under 5 eV.", "At 633 nm, by axis, ε is −5.8 + 22i across c and 14 + 10i along c. Depending on the polarisation, it reflects 61% across c and 40% along c, a contrast of 21 points.", "Between 0.5 and 5 eV, a small sphere of it in water absorbs with its most prominent peak at 1.56 eV, where its cross-section for each volume is 9.2 μm² per μm³ and ε is −3.9 + 14i for the polarisation that absorbs most. By 5 eV that cross-section has risen further, to 66. The sphere's plasmon needs ε₁ near −3.5 and a small ε₂.", "From 0.3 eV, the lowest energy that is looked at, to 0.61 eV the crystal is hyperbolic: ε₁ is negative for one polarisation and positive for another, and in both larger in size than ε₂. The loss matters least at 0.40 eV, where ε is −128 + 46i across c and 20 + 15i along c. Its upper end is set by the negative ε₁, and just beyond it ε is −18 + 20i across c."]}, "run_times": {"this_property": ["r²SCAN single point with independent-particle optics (8 atoms, 507 k-points, 107 bands, k·p interpolation between the k-points): 93 s on 4 vCPUs (Intel Xeon)."]}}